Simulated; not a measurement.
{"property": "binding energies and charge levels of a defect pair", "host": "SiGe, ordered as zinc blende (the real alloy is random)", "formula": "SiGe", "space_group": "F-43m", "defect": "As on a site of Si next to Ga on a site of Si", "symbol": "As_Si–Ga_Si", "method": "The defects' values and the gaps are calculated by DFT, and not measured. The main ones are the hybrid HSE06's, with r²SCAN's beside them where those were obtained. The program is the DFT code, a plane-wave PAW code, at 420 eV, with one mean-value k-point in each supercell. In every functional the cell is held at r²SCAN's lattice, and the host's sites and the distances between them are r²SCAN's. At each charge r²SCAN relaxed many starts in the small cell (sites, bonds made or broken, spins and random moves), and the best of those in the main cell. HSE06 then relaxed the best few at the charges that might be stable, with further starts where a carrier might settle on one atom. In the main cell the lowest states' energies add r²SCAN's change from that k-point to a 2×2×2 mesh. Charged cells have Kumagai and Oba's correction (Phys. Rev. B 89, 195205), by our own code, with the static permittivity. Band edges are the perfect crystal's in the same functional, a hybrid's from a coarse mesh plus r²SCAN's change to a fine one, and they aren't shifted to the measured gap. As a check of the size, r²SCAN's lowest structures were relaxed again in the large cell. There is no spin–orbit coupling, dispersion term or vibrational energy. Each run's spin is collinear and fixed. Open shells with no net spin were tried only on dangling bonds in a covalent crystal, or where some moments had turned over by themselves. Holes on separate anions were mostly tried only with parallel spins, so their net spin is undecided.", "known_error": "Against 60 measured levels of pairs, most of them in Si and none a deep one in an oxide, this method's HSE06 missed by 0.09 eV on average and by at most 0.42, so close levels or spins may be in the wrong order, and 14 of the 60 came out metastable or at or beyond a band's edge. Against 18 measured binding energies HSE06 missed by 0.21 eV on average and by at most 0.74, nearly always binding too strongly. Other functionals' values weren't checked against measurements. Levels in wide-gap oxides and nitrides are probably less sure, since they move with the share of exact exchange. The large cell moved about 95% of r²SCAN's levels and bindings by 0.09 eV or less, though it tends to move a layered host's further. Searching 61 defects again, with three times the random moves, found a lower state in HSE06 for 5 of them, by 0.2 to 0.5 eV, and at 7 of 183 stable charges.", "definitions": "The two parts are nearest neighbours of their kinds of site, and an interstitial lies beside its partner or on an atom beside it. A binding energy is the separate parts' energy less the pair's, so it's positive where they attract. At a fixed charge the parts share it in the cheapest way that their counted states allow, which may leave a hole (h⁺) or an electron (e⁻) to the crystal. At a given Fermi level each has its own stable charge, and electrons come and go at that level. A neutral defect is the lowest of its neutral state and its charged ones with their carriers given to the crystal, at the band's edge or self-trapped. Each charge has the lowest sites, shape and spin that were found for it, so a level may join states on unlike sites. Levels are thermodynamic. Stable charges, structures and unlabelled values are HSE06's. A level at or just beyond an edge is of a localised state, and may lie inside the real gap, above all where HSE06's is too narrow. Another functional's values are for the same charges, from its own valence band, and may lie outside its own gap. They're left out where no such state was obtained in it, or its lowest isn't counted. A state isn't counted if a carrier has over 30% of its weight spread on the far half of the atoms, so shallow, hydrogen-like levels are missing, and such a donor or acceptor shows as charged across the gap. Nor is one in which the host breaks down at an extreme charge, by joining its anions with more holes than the parts bring or by further atoms leaving their sites, though most that have a milder charge's shape do count, as do most pairs with v_O at +2. Such states weren't searched in full. A state's energy is its cell's less the perfect cell's, with its electrons exchanged at the valence band's top and no reservoir for its atoms. Its nearest atoms are in Å from its middle. An atom's moment is the spin in its share of the cell, which can be a neighbour's dangling bond's. A small v is a vacancy.", "notes_with_values_in_HSE06_unless_they_name_another_method": ["Some of these results are doubtful; see the notes after them."], "band_gap_eV": {"HSE06": 1.1, "r2SCAN": 0.77}, "binding_energies": {"at_fixed_charge": [{"reaction": "As_Si(+1) + Ga_Si(-1) → As_Si–Ga_Si(0)", "binding_eV": {"HSE06": 0.29, "r2SCAN": 0.29, "r2SCAN_in_the_large_cell": 0.28}}], "by_fermi_level_in_HSE06": [{"fermi_level": "the valence band's top", "reaction": "As_Si(+1) + Ga_Si(-1) → As_Si–Ga_Si(0)", "binding_eV": {"HSE06": 0.29}}, {"fermi_level": "mid-gap", "reaction": "As_Si(+1) + Ga_Si(-1) → As_Si–Ga_Si(0)", "binding_eV": {"HSE06": 0.29}}, {"fermi_level": "the conduction band's bottom", "reaction": "As_Si(+1) + Ga_Si(-1) → As_Si–Ga_Si(0)", "binding_eV": {"HSE06": 0.29}}], "between_neutral_defects_in_HSE06": {"binding_eV": {"HSE06": 1.39}, "with_their_carriers_in_the_crystal": ["As_Si(+1)", "Ga_Si(-1)"]}, "further_apart_in_r2SCAN": {"charge": 0, "about": "Some pairings beyond nearest neighbours, on the nearest pair's kinds of site, each relaxed once at its spin, with no search. A negative energy means that it's bound more strongly.", "pairings": [{"sites_apart_Å": 5.55, "energy_above_the_nearest_pair_eV": {"r2SCAN": 0.08}}]}}, "stable_charges_in_HSE06": [0], "charge_transition_levels": [], "parts_alone": {"As_Si": {"stable_charges_in_HSE06": [1], "charge_transition_levels": []}, "Ga_Si": {"stable_charges_in_HSE06": [-1], "charge_transition_levels": []}}, "states": [{"method": "HSE06, with r²SCAN's change to the finer mesh in its energy", "charge": 0, "stable_for_fermi_levels_eV": [0.0, 1.1], "net_spin_μB": 0, "structure": "One As lies on a 4-fold site of Si, with 4 Ge at 2.47 to 2.48 Å. One Ga lies on a 4-fold site of Si, with 4 Ge at 2.41 to 2.43 Å. Those two atoms are 3.95 Å apart.", "energy_eV": {"HSE06": -7368.054}, "of_which_Kumagai_Oba_correction_eV": 0, "nearest_atoms": ["As -1.40 1.40 0.03", "Ga 1.40 -1.40 -0.03", "Ge 2.79 0.02 -1.39", "Ge -0.02 -2.79 -1.39", "Ge 0.04 -0.04 1.45", "Ge 2.78 -2.78 1.41", "Ge -2.83 2.83 1.43", "Ge -2.81 -0.04 -1.42", "Ge 0.04 2.81 -1.42"]}], "search": {"charges_tried": [-2, -1, 0, 1, 2], "r2SCAN_relaxations_in_the_small_cell": 200, "r2SCAN_relaxations_in_the_main_cell": 9, "HSE06_relaxations": 2}, "host_crystal": {"lattice": "relaxed in r²SCAN", "primitive_cell_Å": ["2.7725 -2.7725 0.0000", "-2.7725 0.0000 -2.7724", "2.7725 2.7725 0.0000"], "atoms_Å": ["Ge 2.7725 2.7725 0.0000", "Si 1.3863 -1.3863 -1.3862"], "static_permittivity_in_r2SCAN_xx_yy_zz": [13.0, 13.0, 13.0], "supercells": {"small": {"atoms": 64, "nearest_image_Å": 11.1}, "main": {"atoms": 216, "nearest_image_Å": 16.6, "matrix": [[3, 6, 3], [3, 0, 3], [3, 0, -3]], "k_point": [0.23, -0.23, -0.25]}, "large": {"atoms": 512, "nearest_image_Å": 22.2}}}, "notes_on_the_results": {"notes_with_values_in_HSE06_unless_they_name_another_method": ["As_Si–Ga_Si(0) is metastable: in r²SCAN the same atoms are 0.19 eV lower as another defect, which isn't counted and wasn't itself searched. There: One Ge lies on a 4-fold site of Si, with 1 Ga at 2.41 Å and 3 Ge at 2.43 to 2.44 Å. One Ga lies on a 4-fold site of Ge, with 2 Si at 2.37 Å, 1 Ge at 2.41 Å and 1 As at 2.48 Å. One As lies on a 4-fold site of Si, with 3 Ge at 2.47 Å and 1 Ga at 2.48 Å."]}, "run_times": ["search of many r²SCAN relaxations, four at a time, in the small cell, 9 runs (64 atoms): 450 to 1,381 s each on 16 vCPUs (AMD EPYC).", "r²SCAN relaxation, in the main cell, 11 runs: 5 to 8 s each on one H100.", "HSE06 band edges, in the primitive cell (2 atoms): 12 s on 32 vCPUs (AMD EPYC).", "r²SCAN band edges, in the primitive cell, 2 runs (2 atoms): 7 to 19 s each on 32 vCPUs (AMD EPYC).", "HSE06 relaxation, in the main cell, 3 runs: 10 to 26 s each on one H100.", "r²SCAN single point, in the main cell on 2×2×2 k-points, 6 runs: 7 to 13 s each on one H100.", "r²SCAN single point, in the main cell, 2 runs: 4 to 6 s each on one H100.", "r²SCAN relaxation, in the large cell, 3 runs: 13 to 29 s each on one H100."]}